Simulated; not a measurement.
{"formula": "Sr5Si2N6", "space_group": "C2/c", "property": "Seebeck coefficient against doping and temperature", "of": {"carriers": "electrons"}, "method": {"name": "Boltzmann equation at a constant relaxation time, on r²SCAN's bands with spin–orbit coupling", "program": "The DFT code and BoltzTraP2 26.3.1", "known_error": "In our only tests with gaps over 1 eV in r²SCAN, on three oxides and TiCoSb, whose gaps reach 2.2 eV, it fell short of all 14 measured coefficients, typically by a third. Our checks add no k-points between the lines that a note describes, so a value can occasionally be off by several times what they show, above all where many bands cross near an edge, as in a supercell."}, "notes": ["Each mass is that of one parabolic band with as many electrons and the same conductivity or Seebeck coefficient.", "The values without an axis are for grains of all orientations side by side. In so low a symmetry the axes are the conductivity's principal ones, which are found anew at each doping and temperature.", "While one sign of carrier conducts, the coefficient depends on how the relaxation time changes with energy, and not on its length. The second set of values has scattering in proportion to the density of states, which in doped crystals missed measurements by more, nearly always falling short, and sometimes had the wrong sign.", "The highest power factor is sought among the dopings of 10¹⁷ to 10²¹ per cm³ that give the coefficient the carriers' own sign, and leave the Fermi level within 0.5 eV of the gap.", "Doping only moves the Fermi level in the static crystal's bands, which is crude at 10²¹ per cm³. Phonon drag and polarons are left out, and whether the crystal can be so doped or so heated isn't calculated.", "The remaining notes are on the crystal's structure and ground state.", "The gap in r²SCAN is typically 20 to 30% too narrow, by our tests."], "caution": "Some of these results are doubtful; see the notes after them.", "values": {"net_doping_per_cm3": [1e+18, 1e+19, 1e+20, 1e+21], "seebeck_coefficient_microvolt_per_K": {"300 K": [-385, -197, -62, null], "600 K": [-477, -283, -114, null], "900 K": [-533, -336, -156, null]}, "seebeck_coefficient_with_scattering_by_density_of_states_microvolt_per_K": {"300 K": [-337, -152, -31, null], "600 K": [-423, -229, -67, null], "900 K": [-473, -277, -98, null]}, "seebeck_coefficient_by_axis_microvolt_per_K": {"best conducting": {"300 K": [-385, -196, -61, null], "600 K": [-477, -282, -114, null], "900 K": [-532, -335, -154, null]}, "second": {"300 K": [-386, -197, -63, null], "600 K": [-480, -286, -119, null], "900 K": [-539, -342, -163, null]}, "third": {"300 K": [-385, -196, -60, null], "600 K": [-475, -280, -111, null], "900 K": [-528, -332, -150, null]}}, "conductivity_over_relaxation_time_1e18_per_ohm_m_s": {"300 K": [0.063, 0.62, 5.4, null], "600 K": [0.058, 0.57, 5.1, null], "900 K": [0.052, 0.52, 4.7, null]}, "conductivity_over_relaxation_time_by_axis_1e18_per_ohm_m_s": {"best conducting": {"300 K": [0.074, 0.72, 6.3, null], "600 K": [0.068, 0.67, 6.0, null], "900 K": [0.061, 0.61, 5.5, null]}, "second": {"300 K": [0.058, 0.57, 5.1, null], "600 K": [0.054, 0.53, 4.9, null], "900 K": [0.05, 0.49, 4.6, null]}, "third": {"300 K": [0.057, 0.56, 4.8, null], "600 K": [0.052, 0.51, 4.5, null], "900 K": [0.046, 0.46, 4.1, null]}}, "undoped_seebeck_coefficient_microvolt_per_K": {"900 K": -709}, "undoped_seebeck_coefficient_with_scattering_by_density_of_states_microvolt_per_K": {"900 K": -1013}, "undoped_seebeck_coefficient_by_axis_microvolt_per_K": {"best conducting": {"900 K": -442}, "second": {"900 K": -953}, "third": {"900 K": -752}}, "undoped_conductivity_over_relaxation_time_1e18_per_ohm_m_s": {"900 K": 6.8e-05}, "undoped_conductivity_over_relaxation_time_by_axis_1e18_per_ohm_m_s": {"best conducting": {"900 K": 7.5e-05}, "second": {"900 K": 7.1e-05}, "third": {"900 K": 5.9e-05}}, "undoped_carriers_of_each_sign_per_cm3": {"900 K": 1100000000000000.0}, "fermi_level_above_the_conduction_band_bottom_eV": {"300 K": [-0.05, 0.02, 0.16, null], "600 K": [-0.16, -0.03, 0.15, null], "900 K": [-0.29, -0.11, 0.12, null]}, "conductivity_mass_in_electron_masses": {"300 K": [0.45, 0.46, 0.52, null], "600 K": [0.49, 0.5, 0.55, null], "900 K": [0.54, 0.54, 0.6, null]}, "seebeck_mass_in_electron_masses": {"300 K": [0.43, 0.43, 0.45, null], "600 K": [0.44, 0.44, 0.46, null], "900 K": [0.45, 0.45, 0.46, null]}, "highest_power_factor_over_relaxation_time_1e10_W_per_m_K2_s": {"300 K": 2.6, "600 K": 6.9, "900 K": 12}, "doping_at_that_power_factor_per_cm3": {"300 K": 2e+19, "600 K": 6e+19, "900 K": 1e+20}, "seebeck_coefficient_at_that_power_factor_microvolt_per_K": {"300 K": -134, "600 K": -143, "900 K": -151}, "gap_of_these_bands_eV": 1.84}, "structure": {"cell": {"a": 10.138, "b": 6.47, "c": 13.371, "beta": 100.31}, "sites": [["Sr", "4e", 0, 0.1136, 0.25], ["Sr", "8f", 0.0596, 0.2359, 0.9955], ["Sr", "8f", 0.155, 0.4233, 0.7145], ["Si", "8f", 0.2247, 0.3649, 0.4258], ["N", "8f", 0.0653, 0.4485, 0.3745], ["N", "8f", 0.1525, 0.055, 0.6437], ["N", "8f", 0.2226, 0.083, 0.4416]], "relaxed_in": "r²SCAN", "starting_structure": "a calculated one from the Materials Project"}, "ground_state": {"method": "r²SCAN", "program": "dft", "energy_above_hull_meV_per_atom": 0, "magnetic_order": "none"}, "notes_on_the_results": {"notes": ["The bands have a gap of 1.84 eV, against a gap of 1.83 eV without spin–orbit coupling.", "The sums count the calculated bands' states within 1.2 eV of the band edges, with BoltzTraP2's limit on the Fermi function's argument (fd._FD_XMAX) set to 60. For the second set, our script finds the mean squared velocity at each energy in bins of 0.005 meV, on up to eight randomly shifted k-meshes.", "BoltzTraP2 interpolated the bands from 995 k-points that symmetry leaves distinct, and misses further points near the edges by about 1 meV. The crystal's lattice planes lie up to 13.2 Å apart, so each k-point near a band edge was put on a line of 16 across the zone, at right angles to those planes. As a check, the sums were repeated with lines of half as many, and with a Fourier series that is smoother from one line to the next, each time with other random shifts. That changes the given tables of Seebeck coefficients and conductivities by 2% or less, with a coefficient's size taken as at least 86 μV/K and at most 500.", "The undoped values hang on the gap, and the coefficient above all on the assumption that electrons and holes have the same relaxation time. At 900 K they hold only for a perfect crystal, since a real one's defects can outnumber so few carriers. At 300 and 600 K so few carriers cross the gap that they aren't given.", "A null Seebeck coefficient at one doping is where the Fermi level would lie over 0.5 eV beyond the gap, which wasn't calculated.", "The remaining notes are on the crystal's structure and ground state.", "Learned potentials relaxed some other structures of this formula and put them higher, and DFT didn't calculate them, so one may still be lower."]}, "run_times": {"this_property": ["r²SCAN+SOC single point with band energies, 3 runs (26 atoms, 24 k-points): from 22 s (bands at 12 k-points) to 2.2 min (bands at 92 k-points) on 16 vCPUs (Intel Xeon), summing to 3.4 min.", "r²SCAN+SOC single point with band energies, 5 runs (26 atoms, 24 k-points): from 2.8 min to 6.9 min (both of those: bands at 181 k-points) on 16 vCPUs (Intel Xeon), summing to 24 min.", "BoltzTraP2, band interpolation and Boltzmann transport, 3 runs (26 atoms, 16 bands): from 23 s (503 irreducible k-points) to 29 s (995 irreducible k-points) on 4 vCPUs (AMD EPYC), summing to 77 s.", "Together these used 7.5 vCPU-hours."]}}